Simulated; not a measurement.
{"formula": "La2PtAuAl6", "space_group": "P4mm", "property": "Mössbauer parameters", "of": {"nucleus": "197Au"}, "method": {"name": "r²SCAN", "program": "dft", "known_error": "Those of linear gold(I) were 11 to 38% too small, and those of square-planar gold(III) up to 1.9 mm/s off, most of all where the measured one is near zero."}, "notes": ["Spin–orbit coupling is left out, which can move the gradients at and beside Pt and Au. In our tests it moved some heavy elements' by next to nothing, and Bi's in Bi₂Se₃ by over half.", "The line was fitted to shifts from −1.47 to +2.45 mm/s, so one outside that range may be further off."], "values": {"sites": {"Au": {"isomer_shift_mm_per_s": null, "quadrupole_splitting_mm_per_s": 0.11, "Vzz_1e21_V_per_m2": 1.04, "asymmetry": 0, "Vzz_axis": "along c (towards a neighbouring Al)"}}}, "structure": {"cell": {"a": 4.364, "c": 10.838}, "sites": [["La", "1a", 0, 0, 0], ["La", "1b", 0.5, 0.5, 0.492], ["Pt", "1a", 0, 0, 0.3524], ["Au", "1b", 0.5, 0.5, 0.8563], ["Al", "1a", 0, 0, 0.5797], ["Al", "1b", 0.5, 0.5, 0.0887], ["Al", "2c", 0.5, 0, 0.2406], ["Al", "2c", 0.5, 0, 0.7334]], "relaxed_in": "r²SCAN", "starting_structure": "a guess, made by putting other elements into another crystal's structure, and relaxing or resizing it with learned potentials"}, "ground_state": {"method": "r²SCAN", "program": "dft", "energy_above_hull_meV_per_atom": 0, "magnetic_order": "none"}, "notes_on_the_results": {"notes": ["The parameters are for atoms at rest. Velocities are for the γ ray of 77.3 keV. The splitting has the sign of eQVzz, for the ground level's tabulated quadrupole moment Q of +547 mb (Stone, IAEA, INDC(NDS)-0833, 2021).", "At Au the isomer shift comes out as +5.12 mm/s.", "At Au, a coarser mesh of k-points changes the quadrupole splitting by 0.01 mm/s.", "By Löwdin's projections in the DFT code, Au's d orbitals hold 9.53 electrons, and dxy + dx²−y² − (dxz + dyz)/2 − dz² is 0.00, with z along the axis of Vzz. These counts move charge from anions to cations, so they compare only between sites with like neighbours, and to about 0.03 electron. A positive imbalance makes Vzz more positive, but uneven p orbitals, which aren't counted, often outweigh it.", "The isomer shift is against a source in Pt, from the density at the nucleus by a straight line that is fitted to the measured shifts of 12 sites. It misses those by nearly a fifth of their range, so the shift isn't given as a value."]}, "run_times": {"this_property": ["r²SCAN single point with electric field gradients (10 atoms, 1,960 k-points): 3.0 min on 4 vCPUs (Intel Xeon).", "r²SCAN single point with electric field gradients on a coarser k-mesh as a check (10 atoms, 968 k-points): 74 s on 4 vCPUs (Intel Xeon).", "r²SCAN single point (10 atoms, 432 k-points): 21 s on 4 vCPUs (AMD EPYC).", "Together these used 18 vCPU-minutes."]}}